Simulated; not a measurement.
{"formula": "SrZn2", "space_group": "P6/mmm", "property": "Bader charges", "method": {"name": "r²SCAN, with Bader's analysis of the density", "program": "our DFT code", "known_error": "In our tests on over 100 crystals, our DFT code's and VASP's mean charges of an element differed by 0.01 e in the median, and by about 0.3 e at most, in perchlorates, where our DFT code's match a calculation with all the electrons."}, "notes": ["A Bader charge is not an oxidation state: in a salt it's usually smaller, and in an alloy it also counts how the atoms share the space.", "Our own script averages the atoms' charges, and gives any maximum of the density on a bond between two like atoms of a non-metal or metalloid to those atoms.", "Electrons between the atoms, as in an electride, count as an atom's unless the density has a maximum there."], "structure": {"cell": {"a": 4.506, "c": 4.266}, "sites": [["Sr", "1a", 0, 0, 0], ["Zn", "2d", "1/3", "2/3", 0.5]], "relaxed_in": "r²SCAN", "starting_structure": "a calculated one from the Alexandria database"}, "values": {"mean_charges_e": {"Sr": 1.35, "Zn": -0.67}, "mean_basin_volumes_Å3": {"Sr": 20.7, "Zn": 27.1}}, "ground_state": {"method": "r²SCAN", "program": "our DFT code", "energy_above_hull_meV_per_atom": 0, "magnetic_order": "none"}, "run_times": {"this_property": ["Our DFT code, r²SCAN single point with Bader charges (3 atoms, 3,600 k-points): 10 s on 4 vCPUs (AMD EPYC)."]}}